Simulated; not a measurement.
{"formula": "CrV2Te2Se4", "space_group": "Pc", "property": "altermagnetism and spin splitting", "method": {"name": "r²SCAN+rVV10", "program": "dft", "known_error": "Its classing of a given order agreed with a second analysis for all 137 antiferromagnets in our tests, so it is as sure as the calculated order and structure."}, "notes": ["The values leave out spin–orbit coupling.", "The remaining notes are on the crystal's structure and ground state.", "Without a U, r²SCAN+rVV10 can turn an insulating sulfide or selenide with moments into a metal, as r²SCAN did GaV₄S₈ in our tests, though most such metals had no gap in HSE06 either.", "r²SCAN+rVV10 can give a metal moments that are too large, or that the real one lacks, and can choose the wrong order."], "values": {"is_altermagnet": false, "largest_spin_moment_within_a_sphere_μB": 2.84}, "structure": {"cell": {"a": 20.096, "b": 3.417, "c": 5.847, "beta": 95.75}, "sites": [["Cr", "2a", 0, 0.245, 0], ["V", "2a", 0.3413, 0.2541, 0.4451], ["V", "2a", 0.6574, 0.2541, 0.2238], ["Te", "2a", 0.0922, 0.2496, 0.3681], ["Te", "2a", 0.9079, 0.2495, 0.3043], ["Se", "2a", 0.2632, 0.2481, 0.085], ["Se", "2a", 0.4191, 0.2482, 0.1389], ["Se", "2a", 0.5796, 0.2481, 0.5299], ["Se", "2a", 0.7355, 0.2481, 0.584]], "relaxed_in": "r²SCAN+rVV10", "starting_structure": "a calculated one from the Alexandria database"}, "ground_state": {"method": "r²SCAN+rVV10", "program": "dft", "energy_above_hull_meV_per_atom": 174, "magnetic_order": "antiferromagnetic"}, "notes_on_the_results": {"notes": ["In the calculated order, spins are opposed in all of the Cr–Cr pairs at 3.37 Å and in none of the V1–V1 pairs at 3.37 Å. An element's sites are numbered as they come in the structure. The real crystal's pattern can be another.", "It isn't an altermagnet, since a translation takes one spin's atoms to the other's, which makes the two spins' bands the same at every k-point. None of the orders that were searched is one.", "The remaining notes are on the crystal's structure and ground state.", "The crystal's structure is within 0.1 Å of space group R3m.", "The crystal's relaxation began in space group P3m1 with 9 atoms in the primitive cell, and didn't keep that symmetry."]}}